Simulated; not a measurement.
{"formula": "TaPt8", "space_group": "I4/mmm", "property": "orbital make-up of the electronic states", "method": {"name": "r²SCAN, with Löwdin's projections of the states", "program": "our DFT code", "known_error": "In our tests on 61 crystals, our DFT code and VASP agreed within 0.05 eV on a centre and 1 point on a share nine times in ten, but another choice of orbitals often changes a share by 10 to 60% of itself, and typically moves a centre by 0.1 eV, or by 0.3 for an early metal's d and 0.7 for a metal's p."}, "notes": ["Our DFT code projects the states on free atoms' orbitals, made orthogonal by Löwdin's method, and our own script averages over energy, so counts and shares are approximate.", "A shell's centre is the mean energy of the middle 80% of its filled states, over all its element's atoms, and its marks are the means around their 10% and 90% points. Its count includes its share of the bonds, so a formally empty shell has one too.", "Energies are from the Fermi level, and states are counted down to −12 eV, or −17 for Ta 5d. A shell may have gaps between its marks, so its centre is a mean and needn't be a level. Weight in a distant band can pull a mark far out, and the centre too.", "Densities of states are of both spins, and are converged to about 5%, except beside narrow peaks and in dips. Those at the Fermi level are averaged over about 0.1 eV, so beside a steep edge they take in its tail.", "The rest of the states lies in shells that aren't named, such as most elements' outer s, or in no orbital, as between the atoms. Most metals' empty p shells aren't projected on, so their neighbours' counts and shares take in part of that weight.", "These states are calculated without spin–orbit coupling, which would split Pt 5d and Ta 5d."], "structure": {"cell": {"a": 8.404, "c": 3.928}, "sites": [["Ta", "2a", 0, 0, 0], ["Pt", "8h", 0.3379, 0.3379, 0], ["Pt", "8i", 0.3297, 0, 0]], "relaxed_in": "r²SCAN", "starting_structure": "a calculated one, made by putting other elements into a structure from the Materials Project or the Crystallography Open Database and relaxing it with the learned potential PET-OMat"}, "values": {"filled_shells": {"Ta 5d": {"electrons_per_atom": 3.7, "centre_eV": -4.12, "lower_mark_eV": -6.8, "upper_mark_eV": -1.4}, "Pt 5d": {"electrons_per_atom": 8.9, "centre_eV": -3.61, "lower_mark_eV": -6.3, "upper_mark_eV": -1.0}}, "states_at_the_fermi_level_per_eV_per_atom": 0.86, "mean_states_per_eV_per_atom_in_ranges_from_the_fermi_level": {"−1.5 to 0 eV": 0.99, "−0.3 to 0 eV": 0.96, "0 to 0.3 eV": 0.69, "0 to 1.5 eV": 0.5}, "shares_at_the_fermi_level_percent": {"Pt 5d": 90, "Ta 5d": 3, "the rest": 7}, "states_at_the_fermi_level_per_eV_per_atom_of_its_element": {"Ta 5d": 0.21, "Pt 5d": 0.87}}, "ground_state": {"method": "r²SCAN", "program": "our DFT code", "energy_above_hull_meV_per_atom": 0, "magnetic_order": "none"}, "notes_on_the_results": {"notes": ["Within 1.5 eV of the Fermi level the density of states, per eV and atom and averaged over about 0.1 eV, is highest (1.49) at −1.30 eV. Within 1.5 eV of the Fermi level it is lowest (0.24) at +0.90 eV."]}, "run_times": {"this_property": ["Our DFT code, r²SCAN single point with density of states (9 atoms, 10×10×10 k-mesh, 18×18×18 k-mesh for the density of states): 40 s on 16 vCPUs (AMD EPYC)."]}}